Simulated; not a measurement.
{"formula": "BN", "space_group": "F-43m", "property": "the optical frequencies, with the atoms that move in each", "method": {"name": "lattice dynamics at Γ, starting from the crystal as relaxed in RPBE", "program": "our DFT code", "run_in": "RPBE", "as_run": ["Our DFT code calculated the vibrations at Γ by perturbation theory in RPBE, for the relaxed crystal."], "in_general": "The harmonic frequencies at the zone centre of the primitive cell are calculated in the ground state's own method and magnetic order, for a metal or an insulator. They leave out the longitudinal shift, anharmonicity and the rest of the zone, so they can't show that a crystal is stable. Against 15 or more crystals' measurements, r²SCAN's and HSE06's highest frequency was typically 2 or 3% off, more if soft. Our DFT code gives the force constants, or VASP the forces on displaced atoms, from which our own scripts take them. The scripts impose the crystal's symmetry and the acoustic sum rule, and find the modes."}, "notes": ["Our DFT code calculated the vibrations at Γ by perturbation theory in RPBE, for the relaxed crystal."], "structure": {"cell": {"a": 3.644}, "sites": [["B", "4a", 0, 0, 0], ["N", "4c", 0.25, 0.25, 0.25]], "relaxed_in": "RPBE", "starting_structure": "a measured one from the Crystallography Open Database"}, "values": {"lowest_optical_vibration_at_Γ_in_cm⁻¹": 1012, "highest_vibration_at_Γ_without_the_longitudinal_shift_in_cm⁻¹": 1012}, "notes_on_the_results": {"notes": ["Optical vibrations at Γ in cm⁻¹: 1012 (×3). Its kinetic energy is 56% B and 44% N. In a polar crystal these are the transverse frequencies.", "Each element's frequency in cm⁻¹, if one of its atoms moved in every primitive cell, all in step, with the other atoms held, as a root mean square over sites and directions: B 760 and N 668. That leaves out the forces between an atom and its own copies, the nearest 2.6 Å away, so an atom that moved alone could be far faster. The root mean square of all the frequencies at Γ, with the three acoustic ones as zero, is 715 cm⁻¹."]}, "run_times": {"this_calculation": ["Our DFT code, RPBE DFPT Γ-point phonons with their ground state (2 atoms, 9×9×9 k-mesh): 2 s on 4 vCPUs (Intel Xeon)."]}}